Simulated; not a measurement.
{"film": "amorphous InGaZnO₄ of low density (4.75 g/cm³)", "defect": "one H in an oxygen vacancy", "method": "Plane-wave PAW DFT in VASP 6.6.1, with the potentials In_d, Ga_d_GW, Zn, O and H, at 450 eV, in a periodic amorphous cell of about 72 metal atoms, made self-consistent at the one k-point (¼, ¼, ¼). Each run begins with a rough one in PBEsol, which in a charged cell gives a BRMIX warning, as it starts from neutral atoms. Every run is a single point at a structure that r²SCAN relaxed in our DFT code, in a cell that a learned potential had quenched. A defect's structure is a minimum from a search about one site. It needn't be the lowest there, nor its charge the stable one. The cell has one defect for about 100 O, and a uniform background cancels any charge. Its O are matched to the perfect film's by the least movement, which also names any vacant site, and a distance from the defect is from the nearest of that site and its H. r²SCAN and LAK are meta-GGAs, and HSE06 is a screened hybrid. A quadrupole coupling, as NMR sees it, is C_Q = eQV_zz/h, where V_zz is the largest principal value in size of the electric field gradient at the nucleus, with the atoms at rest and no spin. η is that tensor's asymmetry, from 0 to 1, and near 1 the sign of C_Q means little. Q is 2.85783 for ²H, −25.58 for ¹⁷O, 772 for ¹¹⁵In, 107 for ⁷¹Ga and 122 for ⁶⁷Zn, in mb (Pyykkö, Mol. Phys. 116, 1328, 2018), the last good to 8%. The cores are frozen, so their polarisation is left out. The atoms described are any H, any hydroxyl's O, the nearest metal to any H on metal and, where electrons are trapped, the nearby metal or pair of metals whose spheres gain most s electrons in r²SCAN. Beside an H, those must also match the metals that hold the electrons in our DFT code. If that leaves no O or no metal, the most changed one is added, which is that within 4 Å whose 1s level the defect moves most, up or down. In, Ga and Zn count as bonded to O within 2.65, 2.35 and 2.5 Å, and to H within 2.45, 2.2 and 2.25, and H to O within 1.3.", "film's_making": "The film is modelled by 8 cubic, periodic and stoichiometric cells of 168 atoms, with no surface and no hydrogen of their own. A learned potential cooled each from a melt, at 10 K/ps from 1,900 to 700 K, in a swollen box that it then released, which left it less dense, with wider voids. r²SCAN relaxed the cells to zero pressure, though a cube keeps a shear stress of about 1 GPa, and aged them: it put a vacancy (neutral, and +2) or a proton at each O, or a hydride beside each metal atom, relaxed, undid that and relaxed again, and kept any form that was over 0.04 eV lower with no O–O or metal–metal bond. A wider search can still find lower ones. A sputtered or ALD film isn't made so, and its structure may differ.", "known_errors": "Against PySCF's r²SCAN with all electrons in 11 small molecules, the gradients at In, Ga and Zn were on average 10 to 12% too small with the usual potentials, and 2 to 4% with semicore ones, which free the next s and p shells. With either they were about 4% too small at O, and 3% too large at H. In four cells of amorphous InGaZnO₄, semicore potentials raised In's by 10%, Ga's by 9% and Zn's by 4%. No value here is corrected for that. In five defects' cells with the usual potentials, a cutoff of 600 eV or four k-points moved an element's in r²SCAN by under 1% on average. No larger cell was tried, and no second code has repeated a film.", "lab_check": "Against seven measured couplings of Zn, Ga and O in crystalline oxides and hydroxides, r²SCAN's median miss was 20%, which misses our bar of 15%, LAK's 20% and HSE06's 18%. r²SCAN's were 20 to 26% too small at three Ga, 43% at the one Zn, and up to 17% too large at three O. With semicore potentials, which we tried afterwards, its median miss was 18%. We found none at In or H, or in a film.", "series": "Quadrupole couplings: single H atoms in oxygen vacancies in amorphous InGaZnO₄ of low density (4.75 g/cm³)", "cell": {"name": "cell 5, site 150", "atoms_with_no_defect": "In24 Ga24 Zn24 O96", "side_Å": 13.77, "film's_density_g/cm³": 4.75}, "charge": "−1", "hydrogen_is": "H on metal", "metals_about_the_vacant_site_in_the_perfect_film": "In2Ga", "atoms_within_4_Å_of_the_defect_or_described_below,_by_their_numbers_in_this_cell,_xyz_in_Å": "the vacant site: 0.30 0.06 0.11; H 167: 0.00 0.00 0.00; Ga 28: -0.16 0.84 -1.37; In 23: 0.04 -1.62 1.00; O 78: -1.98 0.96 -1.66; O 86: -0.79 -0.51 2.60; O 133: 0.65 -0.10 -2.70; O 146: 2.10 -1.72 1.29; O 157: 2.93 1.20 0.08; O 135: 0.60 2.50 -1.40; O 164: -0.84 2.44 1.35; O 132: -1.23 -2.73 -0.30; Ga 34: -1.22 1.25 2.74; Zn 62: 2.46 2.68 -1.10; O 95: 3.08 -1.79 -1.44; In 17: 3.97 -0.67 0.24; Ga 27: 3.00 2.25 1.54", "about_this_form": ["In r²SCAN this form's highest filled level lies over the conduction edge or within 0.3 eV of it, so in a larger cell the band may take its electrons.", "Its H is bonded as at charge +1, and metals nearby trap the two further electrons. Except in Ga-rich films with no In, such forms nearly always lie over their site's form at +1 in HSE06, even with the Fermi level at the conduction edge."], "nuclei": [{"nucleus": "²H of atom 167", "is": "an H on metal", "neighbours_(and_how_many_O_each_metal_has)": "Ga at 1.62 Å (3 O), In at 1.91 Å (4 O); nearest O at 2.76 and 2.76 Å", "C_Q_MHz": {"r²SCAN": 0.098, "LAK": 0.102, "HSE06": 0.101}, "η": {"r²SCAN": 0.07, "LAK": 0.07, "HSE06": 0.07}}, {"nucleus": "¹⁷O of atom 95", "is": "the most changed O within 4 Å", "neighbours_(and_how_many_O_each_metal_has)": "Zn at 1.94 Å (4 O), In at 2.04 Å (5 O), In at 2.20 Å (3 O)", "from_the_defect_Å": 3.68, "in_the_perfect_film": "Zn at 1.96 Å (4 O), In at 2.05 Å (5 O), In at 2.08 Å (5 O)", "moved_from_there_Å": 0.1, "in_the_perfect_film_in_r²SCAN": {"C_Q_MHz": 4.31, "η": 0.57}, "C_Q_MHz": {"r²SCAN": -5.64, "LAK": -5.22, "HSE06": -5.94}, "η": {"r²SCAN": 0.99, "LAK": 0.99, "HSE06": 0.95}}, {"nucleus": "⁷¹Ga of atom 28", "is": "the nearest metal to an H on metal", "neighbours": "O at 1.82, 1.83 and 1.85 Å; H at 1.62 Å; nearest metal Zn at 3.16 Å", "from_the_defect_Å": 1.62, "in_the_perfect_film": "O at 1.81, 1.82, 1.83 and 1.90 Å; nearest metal In at 3.00 Å", "moved_from_there_Å": 0.14, "in_the_perfect_film_in_r²SCAN": {"C_Q_MHz": 18.8, "η": 0.33}, "C_Q_MHz": {"r²SCAN": 7.6, "LAK": 7.8, "HSE06": 8.3}, "η": {"r²SCAN": 0.19, "LAK": 0.16, "HSE06": 0.15}}, {"nucleus": "¹¹⁵In of atom 17", "is": "a metal with a share of the trapped electrons", "neighbours": "O at 2.14, 2.20 and 2.38 Å; nearest metal Zn at 2.75 Å", "from_the_defect_Å": 3.74, "in_the_perfect_film": "O at 2.01, 2.05, 2.11, 2.14 and 2.42 Å; nearest metal Zn at 2.92 Å", "moved_from_there_Å": 1.76, "s_electrons_gained_in_r²SCAN": 0.29, "in_the_perfect_film_in_r²SCAN": {"C_Q_MHz": 287, "η": 0.78}, "C_Q_MHz": {"r²SCAN": 258, "LAK": 249, "HSE06": 266}, "η": {"r²SCAN": 0.66, "LAK": 0.65, "HSE06": 0.7}}], "other_atoms_within_4_Å": {"columns": "the atom (and its neighbours), its distance from the defect in Å, C_Q in MHz in the perfect film in r²SCAN, the same here in r²SCAN, LAK and HSE06, and η here in r²SCAN", "rows": ["In 23 (4 O and 1 H, was 5 O) 1.91 180 -76 -75 -89 0.85", "O 78 (Ga2Zn) 2.76 5.29 5.05 4.68 5.19 0.44", "O 86 (In2Ga) 2.76 5.26 5.33 4.78 5.63 0.36", "O 133 (InGaZn, was In2GaZn) 2.78 -3.11 4.34 3.92 4.58 0.81", "O 146 (In2Zn2) 2.79 -2.57 -2.59 -2.36 -2.86 0.95", "O 157 (InGaZn) 2.87 4.60 4.97 4.57 5.14 0.44", "O 135 (GaZn2) 2.89 4.63 4.96 4.71 5.09 0.42", "O 164 (Ga2Zn) 2.91 5.13 -4.73 -4.48 -4.92 0.95", "O 132 (In2Zn) 3.00 5.34 5.60 5.17 5.79 0.36", "Ga 34 (4 O) 3.25 15.0 12.4 12.3 12.7 0.90", "Zn 62 (4 O) 3.61 -26.1 29.0 29.4 29.8 0.55", "Ga 27 (4 O) 3.76 -22.9 -27.6 -27.5 -29.1 0.66"]}, "run_times": ["r²SCAN ground state, with core levels and field gradients, in VASP, 2 runs (168 atoms): 758 to 797 s each on 16 vCPUs (Intel Xeon).", "LAK ground state, with core levels and field gradients, in VASP (168 atoms): 871 s on 16 vCPUs (AMD EPYC).", "HSE06 ground state, with core levels and field gradients, in VASP (168 atoms): 2,273 s on 16 vCPUs (Intel Xeon)."]}